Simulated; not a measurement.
{"formula": "CuGaTe2", "space_group": "I-42d", "property": "the bulk modulus, at the volume where the RPA's energy is least", "method": {"name": "the RPA on the bulk modulus, starting from the crystal as relaxed in r²SCAN+rVV10", "program": "VASP 6.6.1; our DFT code", "by_quantity": ["bulk modulus: RPA"], "in_general": "Exact exchange plus correlation in the random-phase approximation (RPA), on r²SCAN's orbitals, at five volumes, without vibrations. The ground state's own method gives the curve's shape. Against measurements listed by Goldzak et al. (2022) and Levämäki et al. (2014), it missed on average by 2% for seven simple insulators, 4% for ten nonmagnetic transition metals and 7% for five soft metals. r²SCAN missed by 3, 8 and 6%. VASP gives the exchange and correlation energies, or our DFT code for a soft metal, and in a check the other repeats them. Our own scripts choose the cells, combine and extrapolate the runs, and fit the curve.", "caveats": ["The error is judged from the energies' scatter and their changes with the settings, and from the error of the volume, on which a modulus depends steeply. It leaves out the RPA's own error."]}, "notes": ["The error is judged from the energies' scatter and their changes with the settings, and from the error of the volume, on which a modulus depends steeply. It leaves out the RPA's own error. The calculations went as far as 27 k-points."], "structure": {"cell": {"a": 6.002, "c": 11.954}, "sites": [["Cu", "4a", 0, 0, 0], ["Ga", "4b", 0, 0, 0.5], ["Te", "8d", 0.2382, 0.25, 0.125]], "relaxed_in": "r²SCAN+rVV10", "starting_structure": "a calculated one from the Materials Project"}, "values": {"bulk_modulus_by_the_RPA_in_GPa": 54}, "notes_on_the_results": {"notes": ["VASP calculated the energy by the RPA, with exact exchange, on r²SCAN's orbitals, at 22.03, 23.75, 25.60, 27.59 and 29.74 Å³ per atom. The cell's shape changes as it does under a slight pressure in r²SCAN+rVV10. At each volume, r²SCAN+rVV10 relaxed the atoms.", "Bulk modulus by the RPA: 54 ± 6 GPa, at zero pressure and without vibrations. That is at 27.25 Å³ per atom, where its energy is least.", "From the same cells r²SCAN+rVV10 gives 58 GPa, at its own 26.91 Å³ per atom, and 54 at the RPA's volume. The two methods' own moduli differ by no more than the error, so this doesn't settle which is the larger.", "At those volumes the RPA's energy lies 255, 90, 21, 0 and 28 meV per atom above the lowest of them, and r²SCAN+rVV10's figures are 231, 82, 10, 0 and 41.", "r²SCAN+rVV10's curve is scaled and tilted to fit the RPA's energies, which scatter about it by 6.1 meV per atom. The symmetry is kept, so nothing here tests whether the crystal is stable."], "on_the_method": {"uncertainty_of_the_calculation": {"bulk modulus": "5.7 GPa"}}}, "run_times": {"this_calculation": ["Our DFT code, r²SCAN+rVV10 relaxation in a fixed cell, 9 runs (8 atoms, 200 k-points): from 12 s (1 step) to 54 s (2 steps) on 16 vCPUs, summing to 4.8 min."]}}